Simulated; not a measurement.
{"formula": "La2W3O12", "space_group": "C2/c", "property": "pair of antisites", "of": {"defect": "La and W on each other's sites", "charge": 0}, "method": {"name": "r²SCAN supercell, relaxed in a fixed cell", "program": "dft", "known_error": "It wasn't checked against measurement; in seven tests a larger cell changed it by up to 0.34 eV, and may change it by more where the two atoms aren't neighbours or leave their sites."}, "notes": ["Only the neutral defect was calculated, though in a crystal with a gap a charged one may cost less.", "An element's sites are numbered in the order in which the structure lists them.", "The values leave out spin–orbit coupling.", "The remaining notes are on the crystal's structure and ground state.", "In a wide-gap oxide of Ti, V, Nb, Ta, Mo or W, the gap in r²SCAN is typically 0 to 15% below the measured edge of absorption, by our tests."], "structure": {"cell": {"a": 7.902, "b": 11.846, "c": 11.717, "beta": 109.42}, "sites": [["La", "8f", 0.1816, 0.1264, 0.096], ["W", "4e", 0, 0.8819, 0.25], ["W", "8f", 0.1543, 0.3537, 0.5464], ["O", "8f", 0.0123, 0.0404, 0.8853], ["O", "8f", 0.0685, 0.3001, 0.9617], ["O", "8f", 0.1179, 0.2126, 0.4266], ["O", "8f", 0.1373, 0.4613, 0.4413], ["O", "8f", 0.1909, 0.2043, 0.7803], ["O", "8f", 0.219, 0.4223, 0.69]], "relaxed_in": "r²SCAN", "starting_structure": "a calculated one from the Materials Project"}, "values": {"energy_to_exchange_two_nearby_atoms_eV": null}, "ground_state": {"method": "r²SCAN", "program": "dft", "energy_above_hull_meV_per_atom": 0, "magnetic_order": "none"}, "notes_on_the_results": {"notes": ["Its energy isn't settled. Of the 45 atoms over 5.1 Å away, it moves 2 by more than the 0.5 Å that is allowed. The largest such move is O's 0.62 Å, so the supercell may be too small for it, or the crystal unstable. In a supercell of 102 atoms that repeats every 11.8 Å, the calculation gave 3.86 eV for the exchange of La–W2 (4.04 Å). A lone swap's energy in this crystal may be very different, so nothing here counts as a value. A learned potential (PET-OMat) finds the crystal itself ready to distort, which may be its own error, so DFT started from the undistorted crystal. Other minima weren't looked for, and one may be lower."]}, "run_times": {"this_property": ["The learned potential PET-OMat, relaxations of a supercell with an antisite pair (102 atoms, 8 defect positions): 2.5 min on 16 vCPUs (AMD EPYC).", "r²SCAN relaxation in a fixed cell, 9 runs (102 atoms, 4 k-points): from 73 s (8 steps) to 3.0 min (20 steps) on 16 vCPUs (AMD EPYC), summing to 21 min.", "r²SCAN single point, 18 runs: from 13 s (34 atoms, 48 k-points) to 83 s (102 atoms, 4 k-points, spin-polarised) on 16 vCPUs (AMD EPYC), summing to 16 min.", "Together these used 11 vCPU-hours.", "Its runs, timed or not, include those on the perfect crystal."]}}